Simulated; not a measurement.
{"title": "The resistivity that dilute Hf adds to RuAl", "method": "Plane-wave PAW DFT in our DFT code, at 570 eV with a Fermi–Dirac smearing of 0.1 eV. In a small cell of 64 sites, r²SCAN relaxed each defect from one or more shaken starts with no symmetry, and the lowest end was searched for lower electronic and magnetic states in each functional but LAK, which is run without spin, and only where r²SCAN finds no moment. A moment that gains under 0.01 eV is dropped. That form, and up to two within 0.2 eV of it, were then relaxed with their symmetry held in a large cell of 216 sites at the crystal's own lattice, which chose between them. The resistivity is that of a lone defect in the infinite metal, to all orders in the large cell's self-consistent potential (on 4×4×4 k-points), and is averaged over its equivalent sites and orientations. One at.% is one defect for each 100 of the crystal's atoms. PBEsol, RPBE and LAK take the same structure, scaled to their own volume of the crystal. It's the cold, dilute limit, with no phonons, clusters or Kondo effect, and with no spin–orbit coupling unless that is named.", "our tests": "In our r²SCAN tests on about ten symmetric defects in six good metals, a denser mesh or a smearing of 0.04 eV changed the resistivity by at most 2%, and a cell of half the size by at most 4% (or 5% for one very weak scatterer). On 28 impurities' places, about twice as many fresh starts of the same kinds found nothing lower by more than about 0.01 eV, but other kinds of start often did. The functionals' spread is no bound on the error. Where H, B, C, N, O, F, P, S, Cl or Ar stands for a host atom, it was also searched from farther off that site. That found a lower form or pair at about one site in five, as their records say. Other guests had that search only in a few roomy hosts. About 600 of the searched sites also had a wider search in VASP, which led to a still lower form or pair at about 4% of them, so some of the rest probably have one too.", "lab check": "This method passed its lab check on elemental metals. The main method differed from the measured residual resistivities of 67 solutes and vacancies, in 12 elemental metals, by 30% on average, where our limit for passing is 35%. The 6 vacancies were off by a factor of 1.6 on average (5 too high), and the 12 solutes in cobalt by a factor of 1.6 on average (11 too low). The worst was a magnetic solute, too low by a factor of 4.9 in r²SCAN, but within a quarter in three other functionals. The main method differed from 6 less certain values, among them Ru's only two, by a factor of 2.3 on average. We found no measurement for Rh, Ir or a compound.", "host": {"formula": "RuAl", "structure": "CsCl type", "space group": "Pm-3m (221)", "a, b and c in r²SCAN, Å": [2.984, 2.984, 2.984]}, "defects": [{"defect": "Hf on the Ru site", "the added resistivity in the dilute limit, in µΩ·cm per at.%, as a mean over directions": {"r²SCAN": 9.42, "PBEsol": 9.68, "RPBE": 9.8, "LAK": 9.65}, "the methods' range, as % of their mean": 4, "that resistivity from the small cell, in r²SCAN": {"relaxed": 7.67, "with the host's atoms left on their sites": 5.04, "relaxed, with spin–orbit coupling": 8.27}, "the relaxed defect, in r²SCAN": {"nearest atoms' distances from it, Å (and those of their sites in the perfect crystal)": ["8 Al at 2.79 (2.58)", "6 Ru at 2.85 (2.98)"], "largest move of a host atom, Å": 0.21, "swelling of the crystal at a fixed number of sites, Å³, from the stress": 10.2, "Bader charge, e": 1.31, "host atoms' median Bader charges, e": {"Ru": -2.12, "Al": 2.12}}, "search": {"starts": 1}, "doubts": ["Some of these results are doubtful; see the notes after them."], "notes_on_the_results": {"doubts": ["The small cell's value is 19% lower, so the large one's may not have converged.", "Its r²SCAN energy of formation is about 0.3 eV lower than in the small cell, and so may not have converged.", "In r²SCAN it lies 0.6 eV above two separate defects, Hf on the Al site and Al on the Ru site, so it's probably only metastable against parting into those."]}}, {"defect": "Hf on the Al site", "the added resistivity in the dilute limit, in µΩ·cm per at.%, as a mean over directions": {"r²SCAN": 3.62, "PBEsol": 3.65, "RPBE": 3.59, "LAK": 3.62}, "the methods' range, as % of their mean": 2, "that resistivity from the small cell, in r²SCAN": {"relaxed": 3.53, "with the host's atoms left on their sites": 3.37, "relaxed, with spin–orbit coupling": 3.72}, "the relaxed defect, in r²SCAN": {"nearest atoms' distances from it, Å (and those of their sites in the perfect crystal)": ["8 Ru at 2.66 (2.58)", "6 Al at 3.00 (2.98)"], "largest move of a host atom, Å": 0.08, "swelling of the crystal at a fixed number of sites, Å³, from the stress": 8.0, "Bader charge, e": 1.61, "host atoms' median Bader charges, e": {"Ru": -2.11, "Al": 2.12}}, "search": {"starts": 1}}], "where it sits": {"about": "Each place's energy over the lowest one's, in eV, with any host atom that it replaces returned to the crystal. Vibrations are left out, and this doesn't say how much dissolves. The energies depend on the host's chemical potentials, and are given at the two outer bounds, where one of its own point defects costs nothing. A compound that forms a second phase first can stop an eV or more short of either. A functional is left out if those defects lack it, or if in it they would form by themselves. A place that is lowest at both bounds is lowest at any composition, and otherwise these don't settle it.", "at the bound that is rich in Ru": {"on the Ru site": {"r²SCAN": 2.47, "PBEsol": 2.76, "RPBE": 2.53}, "on the Al site": {"r²SCAN": 0.0, "PBEsol": 0.0, "RPBE": 0.0}}, "at the bound that is rich in Al": {"on the Ru site": {"r²SCAN": 0.57, "PBEsol": 0.48, "RPBE": 0.45}, "on the Al site": {"r²SCAN": 0.0, "PBEsol": 0.0, "RPBE": 0.0}}, "halfway between those": {"on the Ru site": {"r²SCAN": 1.52, "PBEsol": 1.62, "RPBE": 1.49}, "on the Al site": {"r²SCAN": 0.0, "PBEsol": 0.0, "RPBE": 0.0}}}, "series": ["The resistivity of Hf in place of an atom in conductors for wiring", "The resistivity of foreign atoms on the Ru site of RuAl", "The resistivity of foreign atoms on the Al site of RuAl"], "structures, in r²SCAN": {"crystal": {"primitive vectors, Å": [[2.9836, 0.0, 0.0], [0.0, 2.9836, 0.0], [0.0, 0.0, 2.9836]], "atoms, Å": ["Ru 0 0 0", "Al 1.4918 1.4918 1.4918"], "supercell, in primitive vectors": [[3, 3, 3], [-3, 3, -3], [-3, -3, 3]]}, "Hf on the Ru site": {"place in the crystal, Å": [0.0, 0.0, 0.0], "nearest atoms, from there": ["Hf 0 0 0", "Al 1.611 -1.611 -1.611", "Al -1.611 1.611 1.611", "Al 1.611 1.611 1.611", "Al 1.611 1.611 -1.611", "Al 1.611 -1.611 1.611", "Al -1.611 -1.611 -1.611", "Al -1.611 -1.611 1.611", "Al -1.611 1.611 -1.611", "Ru 2.854 0 0", "Ru -2.854 0 0", "Ru 0 0 2.854", "Ru 0 0 -2.854", "Ru 0 2.854 0", "Ru 0 -2.854 0", "Ru 0 3 -3", "Ru 0 -3 3", "Ru 0 -3 -3", "Ru 3 3 0", "Ru 3 -3 0", "Ru 3 0 3", "Ru 3 0 -3", "Ru -3 0 3", "Ru -3 3 0", "Ru 0 3 3", "Ru -3 -3 0", "Ru -3 0 -3"]}, "Hf on the Al site": {"place in the crystal, Å": [1.492, 1.492, 1.492], "nearest atoms, from there": ["Hf 0 0 0", "Ru 1.536 -1.536 -1.536", "Ru 1.536 1.536 -1.536", "Ru 1.536 -1.536 1.536", "Ru -1.536 -1.536 -1.536", "Ru -1.536 -1.536 1.536", "Ru -1.536 1.536 -1.536", "Ru -1.536 1.536 1.536", "Ru 1.536 1.536 1.536", "Al 2.995 0 0", "Al -2.995 0 0", "Al 0 0 2.995", "Al 0 0 -2.995", "Al 0 2.995 0", "Al 0 -2.995 0", "Al 0 3.001 -3.001", "Al 0 -3.001 3.001", "Al 0 -3.001 -3.001", "Al 3.001 3.001 0", "Al 3.001 -3.001 0", "Al 3.001 0 3.001", "Al 3.001 0 -3.001", "Al -3.001 0 3.001", "Al -3.001 3.001 0", "Al 0 3.001 3.001", "Al -3.001 -3.001 0", "Al -3.001 0 -3.001"]}}, "run_times": ["r²SCAN relaxation of the perfect crystal in our DFT code (2 atoms): 7 s on 8 vCPUs (AMD EPYC).", "r²SCAN relaxations from several starts, without symmetry, in our DFT code, 2 runs (64 atoms): 773 to 853 s each on 16 vCPUs (Intel Xeon, Intel Xeon Platinum 8488C).", "r²SCAN search for lower electronic states in our DFT code, 2 runs (64 atoms): 324 to 384 s each on 16 vCPUs (Intel Xeon).", "PBEsol stresses of the perfect crystal, for its volume, in our DFT code (2 atoms): 9 s on 8 vCPUs (AMD EPYC).", "PBEsol search for lower electronic states in our DFT code, 2 runs (64 atoms): 64 to 66 s each on 16 vCPUs (AMD EPYC).", "RPBE stresses of the perfect crystal, for its volume, in our DFT code (2 atoms): 11 s on 8 vCPUs (AMD EPYC).", "RPBE search for lower electronic states in our DFT code, 2 runs (64 atoms): 74 to 289 s each on 16 vCPUs (AMD EPYC, Intel Xeon).", "r²SCAN relaxation in our DFT code, 2 runs (216 atoms): 165 to 265 s each on 16 vCPUs (Intel Xeon 6975P-C).", "r²SCAN residual resistivity in our DFT code, 6 runs (64 to 216 atoms): 52 to 230 s each on 16 vCPUs (AMD EPYC, AMD EPYC 9755, AMD EPYC 9R45, Intel Xeon).", "PBEsol residual resistivity in our DFT code, 2 runs (216 atoms): 348 to 427 s each on 16 vCPUs (Intel Xeon 6975P-C).", "RPBE residual resistivity in our DFT code, 2 runs (216 atoms): 341 to 342 s each on 16 vCPUs (Intel Xeon 6975P-C).", "LAK stresses of the perfect crystal, for its volume, in our DFT code (2 atoms): 10 s on 8 vCPUs (AMD EPYC).", "LAK residual resistivity in our DFT code, 2 runs (216 atoms): 204 to 206 s each on 16 vCPUs (AMD EPYC).", "r²SCAN+SOC residual resistivity in our DFT code, 2 runs (64 atoms): 337 to 620 s each on 16 vCPUs (Intel Xeon).", "r²SCAN single point on the perfect supercell in our DFT code, 2 runs (64 to 216 atoms): 7 to 30 s each on 16 vCPUs (AMD EPYC).", "PBEsol single point on the perfect supercell in our DFT code (216 atoms): 22 s on 16 vCPUs (AMD EPYC).", "RPBE single point on the perfect supercell in our DFT code (216 atoms): 27 s on 16 vCPUs (AMD EPYC).", "r²SCAN stresses of the perfect crystal, for its volume, in our DFT code (2 atoms): 10 s on 8 vCPUs (AMD EPYC)."]}